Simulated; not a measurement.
{"formula": "Na2AgPdCl6", "space_group": "P1", "property": "Bader charges", "method": {"name": "r²SCAN, with Bader's analysis of the density", "program": "our DFT code", "known_error": "In our tests on over 100 crystals, our DFT code's and VASP's mean charges of an element differed by 0.01 e in the median, and by about 0.3 e at most, in perchlorates, where our DFT code's match a calculation with all the electrons."}, "notes": ["Sites are numbered by element in the order of the structure's list, and are given only where an element's atoms differ by 0.05 e or more.", "A Bader charge is not an oxidation state: in a salt it's usually smaller, and in an alloy it also counts how the atoms share the space.", "Our own script averages the atoms' charges, and gives any maximum of the density on a bond between two like atoms of a non-metal or metalloid to those atoms.", "The remaining notes are on the crystal's structure and ground state.", "r²SCAN can choose the wrong magnetic order, or give one to a crystal that really has none."], "caution": "The crystal's structure or ground state is in some doubt; see the notes after the results.", "values": {"mean_charges_e": {"Na": 0.89, "Ag": 0.71, "Pd": 0.92, "Cl": -0.57}, "charges_of_unlike_sites_e": {"Cl1": -0.55, "Cl2": -0.54, "Cl3": -0.62, "Cl4": -0.54, "Cl5": -0.55, "Cl6": -0.6}, "mean_basin_volumes_Å3": {"Na": 9.7, "Ag": 18.2, "Pd": 14.5, "Cl": 29.8}}, "structure": {"cell": {"a": 6.661, "b": 6.731, "c": 6.975, "alpha": 63.19, "beta": 62.17, "gamma": 61.59}, "sites": [["Na", "1a", 0, 0, 0], ["Na", "1a", 0.4832, 0.4883, 0.5214], ["Ag", "1a", 0.1969, 0.1928, 0.4019], ["Pd", "1a", 0.69, 0.6888, 0.9157], ["Cl", "1a", 0.0315, 0.8111, 0.6888], ["Cl", "1a", 0.3438, 0.5749, 0.149], ["Cl", "1a", 0.4345, 0.0532, 0.666], ["Cl", "1a", 0.5751, 0.9093, 0.1578], ["Cl", "1a", 0.8122, 0.4512, 0.6874], ["Cl", "1a", 0.9209, 0.3253, 0.1817]], "relaxed_in": "r²SCAN", "starting_structure": "a calculated one from the Alexandria database"}, "ground_state": {"method": "r²SCAN", "program": "our DFT code", "energy_above_hull_meV_per_atom": 18, "magnetic_order": "antiferromagnetic"}, "notes_on_the_results": {"notes": ["The remaining notes are on the crystal's structure and ground state.", "Against the structure on which the magnetic orders were first compared, the lowest one's relaxation shifts atoms by up to 0.04 Å.", "Without a U, the gap in r²SCAN of a compound with moments on an open d shell can be several times too narrow."]}, "run_times": {"this_property": ["Our DFT code, r²SCAN single point with Bader charges (20 atoms, 192 k-points, spin-polarised): 3.6 min on 16 vCPUs (Intel Xeon)."]}}